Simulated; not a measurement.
{"formula": "NpI3", "space_group": "Cmcm", "property": "surface energy and band edges", "of": {"face": "(0 0 1)", "termination": "I, with NpI at 1.84 Å, I at 3.67 Å and I at 5.01 Å beneath it as cut"}, "method": {"name": "r²SCAN+rVV10 on a slab, with HSE06 for the band edges that are marked so", "program": "dft", "known_error": "Magnets with a gap are untested, and on ten faces of other crystals ionisation energies were on average 0.8 eV too low in r²SCAN and 0.4 eV off in HSE06, and up to 1.7 and 1.1 too low."}, "notes": ["The slab was started in the crystal's magnetic order, and no other was tried at the face.", "Its f electrons can settle in other orbitals than the crystal's, which isn't checked directly. In our tests that moved a metal's surface energy by about 0.1 J/m², and made an oxide's far too high.", "Layers, chains or molecules can stay where the learned potential left them, with forces under the limit, so the outer atoms' moves are unsure.", "The moments are sizes, for each element's outermost atoms, however deep those lie. Each is within a sphere whose radius is about 0.4 of its atom's shortest bond, so a change in that bond at the face changes the value by that alone.", "The cut breaks 6.6 Np–I (3.39 Å) bonds per nm², for the two new faces together.", "The slab's atoms weren't shaken in DFT, so any distortion that orders the orbitals at the face may have been missed. In our tests with a U on six faces whose ions have a choice of orbitals, shaking lowered two surface energies, by 12 and 23%.", "The slab is bare and stoichiometric. A learned potential (PET-OMat) chose its cut and starting positions, from which r²SCAN+rVV10 relaxed it, with its middle held. A reconstruction may have been missed.", "The remaining notes are on the crystal's structure and ground state.", "A partly filled 5f shell has several states in r²SCAN, and a calculation can end in one that is up to 0.1 eV per atom above the lowest, with another gap and another ranking of the magnetic orders.", "The ground state's moments on neptunium are the spins alone, without the orbital moments that spin–orbit coupling brings. The real moments on neptunium, and their order, may be quite different, or they may vanish.", "r²SCAN puts the filled 5f levels of neptunium too high and the empty ones too low, so the real gap may be much wider than r²SCAN's, as it was by 1.5 to 2 eV in our tests of three dioxides.", "With spin–orbit coupling a gap in r²SCAN+rVV10 is usually too narrow, so it needn't be nearer the real one than the gap without.", "r²SCAN+rVV10 can choose the wrong magnetic order, or give one to a crystal that really has none."], "caution": "The crystal's structure or ground state is in some doubt; see the notes after the results.", "values": {"surface_energy_J_per_m2": 0.19, "ionisation_energy_eV": 5.9, "electron_affinity_eV": 4.35, "ionisation_energy_hse06_eV": 6.62, "electron_affinity_hse06_eV": 4.06, "gap_at_face_eV": 1.55, "tensile_surface_stress_averaged_over_directions_N_per_m": 0.5, "outer_atoms_move_out_from_slab_middle_A": {"I": 0.07}, "moment_within_spheres_of_topmost_atoms_μB": {"Np": 3.87}, "their_moment_within_spheres_in_the_crystal_μB": {"Np": 3.86}}, "structure": {"cell": {"a": 4.316, "b": 14.059, "c": 9.961}, "sites": [["Np", "4c", 0, 0.2406, 0.25], ["I", "4c", 0, 0.5789, 0.25], ["I", "8f", 0, 0.146, 0.5659]], "relaxed_in": "r²SCAN+rVV10", "starting_structure": "a calculated one from the Materials Project", "slab": {"atoms": 32, "thickness_A": 39.8, "surface_cell": {"a": 4.32, "b": 7.35, "gamma": 72.9}}}, "ground_state": {"method": "r²SCAN+rVV10", "program": "dft", "energy_above_hull_meV_per_atom": 0, "magnetic_order": "antiferromagnetic"}, "notes_on_the_results": {"notes": ["The values leave out spin–orbit coupling, which takes the crystal's gap from 1.55 to 1.35 eV, and can move both band edges.", "The remaining notes are on the crystal's structure and ground state.", "In its magnetic order, a distortion strains the crystal by up to 0.2% and shifts atoms by up to 0.01 Å, which is averaged out in the structure that is given.", "The ground state's band edges weren't searched for again with spin–orbit coupling, so its gap with that may be too wide."]}, "run_times": {"this_property": ["The learned potential PET-OMat, first guess at the structure, which DFT may not use (16 atoms): 7 s on 4 vCPUs (Intel Xeon).", "The learned potential PET-OMat, screening and relaxations of candidate slabs, 3 runs (at most 96 atoms): from 30 s (1 face) to 3.7 min (13 faces) on 16 vCPUs, summing to 5.7 min.", "r²SCAN+rVV10 relaxation in a fixed cell, 6 runs (spin-polarised, cell with vacuum): from 6.4 min (16 atoms, 16 k-points, 4 steps) to 42 min (48 atoms, 4 k-points, 4 steps) on 16 vCPUs, summing to 2.0 h.", "r²SCAN+rVV10 single point, 11 runs (spin-polarised): from 95 s (16 atoms, 30 k-points) to 21 min (48 atoms, 10 k-points, cell with vacuum) on 16 vCPUs (Intel Xeon), summing to 1.9 h.", "r²SCAN+rVV10 single point (16 atoms, 9 k-points, spin-polarised, cell with vacuum): 14 min on 4 vCPUs (Intel Xeon).", "r²SCAN+rVV10 single point with band energies, 4 runs (spin-polarised): from 68 s (16 atoms, 15 k-points, bands at 1 k-point) to 40 min (48 atoms, 10 k-points, bands at 15 k-points, cell with vacuum) on 16 vCPUs (Intel Xeon), summing to 97 min.", "HSE06 single point with band energies (16 atoms, 15 k-points, bands at 3 k-points, spin-polarised): 24 min on 16 vCPUs (AMD EPYC).", "HSE06 single point with band energies (16 atoms, 15 k-points, bands at 3 k-points, spin-polarised): 8.7 min on 32 vCPUs (AMD EPYC).", "PBEsol+U single point, 2 runs (16 atoms, 12 k-points, spin-polarised): 22 to 88 s each on 4 vCPUs (AMD EPYC).", "PBEsol+U single point (16 atoms, 12 k-points, spin-polarised): 73 s on 16 vCPUs (AMD EPYC).", "PBEsol+U search for the lowest filling of the orbitals (16 atoms, 12 k-points, spin-polarised, light settings): 11 min on 4 vCPUs (AMD EPYC).", "HSE06 single point, with its SCF unconverged, 3 runs (spin-polarised, cell with vacuum): from 6.9 min (16 atoms, 9 k-points) to 27 min (32 atoms, 3 k-points) on 16 vCPUs, summing to 43 min.", "HSE06 single point, with its SCF unconverged (32 atoms, 3 k-points, spin-polarised, cell with vacuum): 11 min on 32 vCPUs (Intel Xeon).", "HSE06 single point (16 atoms, 9 k-points, spin-polarised, cell with vacuum): 51 min on 16 vCPUs (AMD EPYC).", "HSE06 single point (32 atoms, 3 k-points, spin-polarised, cell with vacuum): 3.3 h on 32 vCPUs (Intel Xeon).", "r²SCAN+rVV10 relaxation in a fixed cell, with its SCF unconverged (32 atoms, 4 k-points, spin-polarised, cell with vacuum): 23 min on 16 vCPUs (Intel Xeon).", "r²SCAN+rVV10 relaxation in a fixed cell, unfinished (32 atoms, 4 k-points, spin-polarised, cell with vacuum): 6.0 h on 16 vCPUs (Intel Xeon).", "Together these used 344 vCPU-hours.", "These runs were for 4 cuts of its faces together."]}}